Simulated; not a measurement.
{"what": "Modifying a surface, as before an etch: added F, on bare Rh(100)", "coverage": "16 F atoms in the cell, which is 13.9 per nm², or 1 for each (1×1) cell of the unreconstructed face", "series": "The coverage changes, through 1, 4, 8, 12, 16, 24 and 32 in the cell.", "method": "Plane-wave PAW DFT in our DFT code, with a smooth cutoff centred on 570 eV, a Γ-centred 3×3 mesh, a dipole correction, and Gaussian smearing of 0.2 eV, extrapolated to zero. Slabs and gases were relaxed in r²SCAN+rVV10. RPBE and rev-vdW-DF2 are single points on the r²SCAN+rVV10 structures and lattice, and of those only rev-vdW-DF2 has dispersion. The cell keeps the untreated lattice, so a modified layer can be strained. Energies have no zero-point, thermal or spin–orbit terms, and none is a barrier. Each slab's energy had a search for lower electronic states, spin-polarised ones included. Each gas is the lowest of a few shapes, in each functional's own lowest spin, which needn't be the measured ground state.", "starting_surface": "Rh₈₀, over 114.8 Å². The slab was cut from the bulk crystal, with 5 atomic layers. The lowest 2 are held at the bulk's places.", "search": "Basin hopping with short anneals, on the learned potentials PET-MAD-XS and PET-MAD-S (1.6), which have no spin, tried 41,340 structures, with the added atoms on the surface, in its bonds and beneath it. The lowest structures with other added elements were also tried here, first on a learned potential. The surface's own atoms could move, but none was added or lost. A structure didn't count if a molecule had come off, if two like added atoms had bonded, if one lay among the held atoms, or if it stood over 6 Å above the starting top. DFT calculated 16 of them and relaxed 4, with PET-MAD-S choosing the optimiser's steps. DFT ranked them without spin, apart from the few that had a search for lower states, and then tried 10 of the others again with spin. The lowest in this cell needn't be the real surface's form, nor one that it can reach.", "known_errors": "This kind's check against measurements passed for structures, and missed for energies and levels. In r²SCAN+rVV10, 25 bond lengths of adatoms on metals, Si and Ge were off by a mean 1.3% (0.03 Å), and the commonest site was right in all 30 layers, though for I on Ni(100) the lowest structure was a rebuilt one, and not the measured overlayer. It overbound H, O, Cl and I on metals by a mean 12% of the bond to the free atom (0.41 eV in 14 cases, against a mark of 8%), and by 28% in the four with a halogen. On those 14, rev-vdW-DF2 erred by 12% and RPBE by 5%. They take the lowest calculated coverage, which can be below the measured one. In r²SCAN+rVV10, eight changes of a work function, ionisation energy or electron affinity were off by a mean 38% (0.51 eV, against a mark of 25%), and 11 of 12 measured signs were right. The largest error was 87% (2.6 eV), for O on diamond, where the search found a rebuilt layer that the real surface needn't have. Against nine measured enthalpies of reactions among main-group gases, the bare electronic energies were off by a mean 2% (0.16 eV) in r²SCAN+rVV10, 8% in RPBE, 5% in rev-vdW-DF2 and 2% in HSE06. Against four of tungsten's fluorides, which also lack spin–orbit coupling, r²SCAN+rVV10 overbound by a mean 7% (0.9 eV). Removal energies haven't been checked against measurements, and aren't etch rates. They can jump by several eV between coverages, with how well the hole heals. Of about 1,600 whose remaining atoms another calculation also reached, a fifth were over 10% lower with the rest in its lowest known form. RPBE's removal energies can be far below the others'. In one test each on Si, TiN and HfO₂, relaxing the slabs in RPBE at its own volume raised them by 1, 5 and 19% (up to 0.65 eV), which closed under a fifth of that difference. A second search, twice as hard and from another seed, ended over 0.05 eV a cell above or below the first in 3 of 78 plain overlayers, and in 33 of 76 rebuilt layers. Those 33 differed by a median 3% of the mean reaction energy (0.04 eV), and four by over 10%. On the same structures and one k-point, VASP differed from our DFT code by a mean 0.7% in both 173 reaction energies (0.01 eV) and 100 removal energies (0.03 eV).", "doubts": ["Some of these results are doubtful; see the notes after them."], "lowest_structure_in_r²SCAN+rVV10": "The added atoms lie on the surface, and break none of its back bonds.", "reaction_energies_eV (negative is downhill)": [{"reaction": "1/2 F₂(g) → F(surface)", "mean_from_the_starting_surface": {"r²SCAN+rVV10": -2.79, "RPBE": -2.08, "rev-vdW-DF2": -2.48}, "methods_on_its_sign": "they agree", "mean_from_12_to_16_in_the_cell": {"r²SCAN+rVV10": -2.34, "RPBE": -1.52, "rev-vdW-DF2": -2.01}}, {"reaction": "F(g) → F(surface)", "mean_from_the_starting_surface": {"r²SCAN+rVV10": -3.65, "RPBE": -3.06, "rev-vdW-DF2": -3.66}, "methods_on_its_sign": "they agree"}, {"reaction": "HF(g) → F(surface) + 1/2 H₂(g)", "mean_from_the_starting_surface": {"r²SCAN+rVV10": 0.02, "RPBE": 0.62, "rev-vdW-DF2": 0.23}, "methods_on_its_sign": "too near zero to tell"}], "taking_off_an_atom": {"about": "The energy to take one atom of the surface into the gas, alone or with ligands from within 5 Å. PET-MAD-S ranked up to 12 unlike atoms that have enough within that reach, mostly with only their own and the nearest others, and DFT relaxed what the easiest of those left behind. That had no further search, so each value is an upper bound on its reaction's energy in this cell. A lone atom was taken from a modified site. Bonds and moves are net changes, since a like atom can drop into the hole. Only these products were tried.", "from_this_surface": [{"leaves_as": "Rh(g)", "its_unpaired_electrons_in_r²SCAN+rVV10": 3, "energy_eV": {"r²SCAN+rVV10": 6.31, "RPBE": 5.13, "rev-vdW-DF2": 6.49}, "methods_on_the_sign": "they agree", "bonds_cut": {"Rh–Rh": 8, "Rh–F": 2}, "net_bonds_gained_by_the_rest": {"Rh–F": 2}, "atoms_tried": 1, "largest_move_of_the_rest_Å": 0.74}, {"leaves_as": "RhF₃(g)", "its_unpaired_electrons_in_r²SCAN+rVV10": 2, "energy_eV": {"r²SCAN+rVV10": 3.78, "RPBE": 0.88, "rev-vdW-DF2": 3.16}, "methods_on_the_sign": "they agree", "bonds_cut": {"Rh–Rh": 8, "Rh–F": 6}, "net_bonds_gained_by_the_rest": {"Rh–F": 1}, "its_ligands": "It had 2 of its 3 ligands, but by the net change it left 1 of those behind, and took 2 from other atoms.", "atoms_tried": 1, "largest_move_of_the_rest_Å": 1.38}], "from_the_starting_surface": [{"leaves_as": "Rh(g)", "its_unpaired_electrons_in_r²SCAN+rVV10": 3, "energy_eV": {"r²SCAN+rVV10": 6.48, "RPBE": 5.55, "rev-vdW-DF2": 6.83}, "methods_on_the_sign": "they agree", "bonds_cut": {"Rh–Rh": 8}, "atoms_tried": 1, "largest_move_of_the_rest_Å": 0.04, "doubts": ["Some of these results are doubtful; see the notes after them."], "notes_on_the_results": {"doubts": ["In r²SCAN+rVV10 the program warned of: unconfirmed nonmagnetic state."]}}]}, "the_modified_layer": {"about": "All in r²SCAN+rVV10, as means over each group. For the surface's own atoms, two numbers are the values before and after the modification. Bonds are judged by distance. A back bond joins two of the starting surface's atoms, other than H and terminal groups, and counts as broken once it's 25% longer or another atom has gone into it. ICOHP (more negative for a stronger covalent bond, and not a bond energy) and the bond order ICOBI come from our DFT code's own, still provisional projection, and compare only between bonds of the same elements. Bader's charges are left out where their basins are in doubt. Löwdin's depend on the projection, and show only trends.", "added_atoms": [{"atoms": "16 F, bonded to 2 Rh", "height_over_those_Å": 1.48, "Bader_charge_e": -0.55, "Löwdin_charge_e": -0.45, "F–Rh": {"length_Å": 2.03, "ICOHP_eV": -2.26, "ICOBI": 0.26}}], "lowest_and_highest_added_atom_over_the_starting_top_Å": [1.52, 1.52], "mean_distance_to_the_nearest_like_added_atom_Å": {"F": 2.68}, "the_surface's_atoms": [{"atoms": "16 Rh, bonded to 2 F of the added atoms", "rise_Å": 0.05, "Bader_charge_e": [-0.04, 0.54], "change_of_Löwdin_charge_e": 0.48, "back_bonds_an_atom": {"before": 8.0, "kept": 8.0}, "kept_back_bonds": {"to": "Rh", "length_Å": [2.65, 2.671], "ICOHP_eV": [-1.33, -1.14], "ICOBI": [0.267, 0.237]}}], "broken_back_bonds_in_the_cell": 0}, "levels_eV": {"work_function_before_and_after": {"r²SCAN+rVV10": [5.2, 7.61], "RPBE": [4.92, 7.12], "rev-vdW-DF2": [5.38, 7.51]}, "its_change": {"r²SCAN+rVV10": 2.41, "RPBE": 2.2, "rev-vdW-DF2": 2.14}}, "other_structures": {"others_that_r²SCAN+rVV10_relaxed_to_within_0.01_to_0.2_eV_a_cell": 0, "some_with_other_sites_or_bonds (which needn't be the next lowest)": [{"r²SCAN+rVV10_energy_above_this_one_eV_a_cell": 0.63, "added_atoms": "16 F bonded to 2 Rh. Broken bonds of the surface's own: 7."}]}, "structure": {"about": "Relaxed in r²SCAN+rVV10, in Cartesian Å, and without its 32 deepest atoms.", "cell": [[10.714, 0.0, 0.0], [0.0, 10.714, 0.0], [0.0, 0.0, 27.0]], "added": ["F 8.04 8.99 11.03", "F 0.00 4.40 11.03", "F 0.00 1.72 11.03", "F 5.36 1.72 11.03", "F 5.36 7.08 11.03", "F 0.00 9.76 11.03", "F 0.00 7.08 11.03", "F 5.36 4.40 11.03", "F 5.36 9.76 11.03", "F 2.68 8.99 11.03", "F 8.04 6.32 11.03", "F 2.68 6.32 11.03", "F 2.68 0.96 11.03", "F 8.04 0.96 11.03", "F 8.04 3.64 11.03", "F 2.68 3.64 11.03"], "others": ["Rh 6.70 6.70 9.56", "Rh 6.70 1.34 9.56", "Rh 9.38 4.02 9.56", "Rh 9.38 6.70 9.56", "Rh 9.38 1.34 9.56", "Rh 1.34 4.02 9.56", "Rh 1.34 9.37 9.56", "Rh 4.02 1.34 9.56", "Rh 4.02 6.70 9.56", "Rh 6.70 9.37 9.56", "Rh 6.70 4.02 9.56", "Rh 9.38 9.37 9.56", "Rh 1.34 1.34 9.56", "Rh 1.34 6.70 9.56", "Rh 4.02 9.37 9.56", "Rh 4.02 4.02 9.56", "Rh 8.04 2.73 7.69", "Rh 8.04 5.40 7.69", "Rh 8.04 8.08 7.69", "Rh 8.04 0.05 7.69", "Rh 2.68 8.08 7.69", "Rh 2.68 0.05 7.69", "Rh 2.68 2.73 7.69", "Rh 2.68 5.40 7.69", "Rh 5.36 5.31 7.69", "Rh 5.36 7.99 7.69", "Rh 5.36 10.67 7.69", "Rh 5.36 2.63 7.69", "Rh 0.00 10.67 7.69", "Rh 0.00 2.63 7.69", "Rh 0.00 5.31 7.69", "Rh 0.00 7.99 7.69", "Rh 4.02 6.70 5.78", "Rh 4.02 1.34 5.78", "Rh 6.70 1.34 5.78", "Rh 6.70 6.70 5.78", "Rh 9.37 1.34 5.78", "Rh 9.37 6.70 5.78", "Rh 1.34 1.34 5.78", "Rh 4.02 4.02 5.78", "Rh 4.02 9.37 5.78", "Rh 6.70 4.02 5.78", "Rh 6.70 9.38 5.78", "Rh 9.37 9.37 5.78", "Rh 9.37 4.02 5.78", "Rh 1.34 6.70 5.78", "Rh 1.34 9.38 5.78", "Rh 1.34 4.02 5.78"]}, "notes_on_the_results": {"doubts": ["Of the starting surface: In r²SCAN+rVV10 the program warned of: unconfirmed nonmagnetic state."]}, "run_times": ["r²SCAN+rVV10 relaxation of the starting surface in our DFT code, with other functionals' single points (80 atoms): 3,024 s on 16 vCPUs (AMD EPYC).", "r²SCAN+rVV10 relaxations of a gas in our DFT code, with other functionals' single points, 6 runs (1 to 4 atoms): 29 to 2,382 s each on 8 vCPUs (AMD EPYC).", "relaxations with the treatment undone, on the learned potential PET-MAD-S (1.6): 33 s on 32 vCPUs (AMD EPYC 9755).", "r²SCAN+rVV10 relaxations of the surfaces that products leave behind, in our DFT code, with other functionals' single points, 2 runs (79 to 95 atoms): 1,570 to 4,438 s each on 32 vCPUs (AMD EPYC).", "basin hopping on the learned potentials PET-MAD-XS and PET-MAD-S (1.6), 2 runs (96 atoms): 2,714 to 2,830 s each on 16 vCPUs (Intel Xeon).", "r²SCAN+rVV10 relaxations of a coverage's candidates in our DFT code, with other functionals' single points, 2 runs (96 atoms): 5,683 to 6,447 s each on 32 vCPUs (AMD EPYC).", "relaxations with a learned potential, and not DFT, 2 runs (96 atoms): 2 to 4 s each on one shared H100."]}